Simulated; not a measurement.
{"material": "amorphous Ti₀.₆Sc₀.₄O₁.₈ on monolayer WS₂", "family": "amorphous insulators on monolayer channels", "design": {"channel": "WS2", "host": "Ti", "guest": "Sc", "share": 0.4, "nitrogen": 0}, "what": "one periodic stack of amorphous Ti₀.₆Sc₀.₄O₁.₈ and monolayer WS₂, with two interfaces", "formula": "Sc16Ti24W12H8O76S24", "method": "A stack is periodic, with one perfect trigonal prismatic sheet of 12 formula units between the two faces of a film of the insulator. The film was melted and quenched alone by the learned potential PET-MAD, with every mass set to 25 u, and four hydrogens on each face, which extra anions balance (two H₂O in an oxide). Restraints kept it within 21 Å, the anions apart, and each hydrogen on an anion near its face. That potential, with D3's dispersion, laid the sheet on the film and set the stack's height. Then r²SCAN+rVV10 relaxed its atoms for up to about eight steps at Γ, and r²SCAN at one other k-point lined up the sheet and the film's middle by the potentials at their atoms. The insulator's edges are medians over 6 cells of the glass alone, which PET-MAD quenched and r²SCAN relaxed. They are from PBE0 with 1/ε∞ of exact exchange, in one snapshot of PET-MAD's zero-point and 300 K vibrations. The sheet is cut from the 2H crystal, as r²SCAN+rVV10 relaxes that. Its edges are the free sheet's in HSE06, each moved as spin–orbit coupling moves r²SCAN's. The code is our DFT code, but for the crystal, the spin–orbit shifts and the glass's ε∞, which are VASP's.", "check_against_measurements": {"summary": "This method failed its check, against 20 barriers for holes by photoemission on MoS₂ and WS₂ of one or more layers. A change of insulator was 1.31 eV off (root mean square), where 0.5 was allowed and predicting no change gives 1.28. The values were 1.0 eV off, and the worst, one each of TiO₂ and ZnO, 2.5 eV. Three changes of channel on silica were 0.95 eV off, against 0.57. Six conduction edges by internal photoemission were from 0.4 eV too low to 1.4 eV too high. These figures are from before hydrogen was tethered to the anions in the melt. The channel's gap, which the barrier for electrons subtracts, is unchecked, as are the density, the permittivity and the bonds.", "properties": {}}, "caveats": ["The barriers rest on the dipoles of the film's faces, which the potential and the assumed amount of hydrogen set, and the standard errors leave that out. The potential feels no long-range field, and nothing keeps a film unpolarised. So a stack's barriers are for the film's middle, between faces whose own can differ by 2 eV. An insulator that is grown on a sheet may meet it quite differently, and its screening of the sheet's gap isn't included.", "A stack has a gap if r²SCAN gives it over 0.3 eV at its one k-point. The others are averaged in, and the mean is unsound if they are the majority.", "By our own rule, a cell is partly crystallised if its cations' strongest Bragg peak is over half a perfect crystal's. Glassy ones have 0.15 to 0.4 of it, and some lie between.", "The hybrid's gaps of these glasses can miss those of real films by about 2 eV either way. Silica's is 9.9 eV against a measured 8.9 (Afanas'ev and Stesmans, 2000).", "The quick quench leaves defects in some films, such as molecules of water, or silicon with under four anions."], "this_stack": {"electron_barrier_ev": 0.786, "hole_barrier_ev": 2.072, "r2scan_gap_at_one_k_point_ev": 2.179}, "mean_of_all_stacks": {"electron_barrier_ev": 0.622, "hole_barrier_ev": 2.236, "percent_with_a_gap": 100.0}, "partly_crystallised": false, "strongest_bragg_peak_of_the_cations": 0.226, "closest_pair_across_without_hydrogen": {"atoms": "S–O", "angstrom": 2.83}, "hydrogens_on_no_anion": 0, "oxygens_with_two_or_more_hydrogens": 1, "quench_ps": 14.4, "structure_from_learned_potential": {"lattice_angstrom": [[10.97, 0.0, 0.0], [-5.485, 9.5, 0.0], [0.0, 0.0, 24.275]], "sites_fractional": [["W", 0.1416, 0.6511, 0.0623], ["S", 0.8093, 0.319, 0.9982], ["S", 0.81, 0.3186, 0.1263], ["W", 0.3084, 0.9849, 0.0615], ["S", 0.9753, 0.6521, 0.9984], ["S", 0.976, 0.6518, 0.1273], ["W", 0.1422, 0.1522, 0.0633], ["S", 0.8096, 0.819, 0.9986], ["S", 0.8095, 0.8189, 0.1276], ["W", 0.3092, 0.4856, 0.0633], ["S", 0.9763, 0.1515, 0.9984], ["S", 0.9758, 0.1528, 0.1275], ["W", 0.4769, 0.8188, 0.0626], ["S", 0.1435, 0.4852, 0.9983], ["S", 0.1422, 0.4857, 0.1271], ["W", 0.4757, 0.3188, 0.0626], ["S", 0.1421, 0.9862, 0.9983], ["S", 0.144, 0.9856, 0.1272], ["W", 0.6433, 0.6532, 0.0629], ["S", 0.3089, 0.3193, 0.9993], ["S", 0.3106, 0.3194, 0.1277], ["W", 0.8097, 0.9856, 0.0632], ["S", 0.476, 0.6515, 0.9988], ["S", 0.4765, 0.6527, 0.1273], ["W", 0.6429, 0.1516, 0.0624], ["S", 0.3096, 0.8181, 0.9979], ["S", 0.3085, 0.8182, 0.1255], ["W", 0.81, 0.4857, 0.0628], ["S", 0.4766, 0.1525, 0.998], ["S", 0.4742, 0.1502, 0.1252], ["W", 0.9762, 0.819, 0.063], ["S", 0.6428, 0.486, 0.9986], ["S", 0.6431, 0.4863, 0.1264], ["W", 0.9765, 0.3184, 0.0625], ["S", 0.6433, 0.9854, 0.9984], ["S", 0.642, 0.9862, 0.1274], ["O", 0.482, 0.9396, 0.5447], ["Ti", 0.587, 0.6415, 0.8097], ["O", 0.628, 0.8137, 0.3237], ["Ti", 0.7724, 0.9901, 0.3253], ["O", 0.4708, 0.2155, 0.4198], ["Ti", 0.1111, 0.5842, 0.505], ["O", 0.8202, 0.2815, 0.6686], ["O", 0.0208, 0.8738, 0.2756], ["O", 0.9604, 0.0203, 0.5251], ["O", 0.8982, 0.1957, 0.5921], ["Ti", 0.3457, 0.1952, 0.4668], ["O", 0.8152, 0.5861, 0.2601], ["O", 0.781, 0.6877, 0.5758], ["O", 0.0246, 0.84, 0.4857], ["O", 0.9263, 0.5852, 0.5179], ["O", 0.3019, 0.3608, 0.6848], ["Ti", 0.391, 0.0383, 0.7002], ["Ti", 0.9121, 0.388, 0.5999], ["Ti", 0.453, 0.5402, 0.6754], ["O", 0.0151, 0.7778, 0.6308], ["O", 0.9994, 0.4, 0.527], ["O", 0.677, 0.5077, 0.465], ["O", 0.0629, 0.5294, 0.6281], ["Sc", 0.6267, 0.4774, 0.5489], ["O", 0.654, 0.7112, 0.6662], ["O", 0.6545, 0.8538, 0.5384], ["Sc", 0.463, 0.7717, 0.5041], ["Ti", 0.5646, 0.3687, 0.7619], ["Ti", 0.3161, 0.8364, 0.2996], ["Ti", 0.8831, 0.9213, 0.7723], ["Ti", 0.2945, 0.4525, 0.5005], ["Ti", 0.7248, 0.8195, 0.6015], ["O", 0.3474, 0.7266, 0.3539], ["O", 0.7858, 0.7695, 0.4362], ["Ti", 0.6697, 0.0469, 0.5621], ["O", 0.1109, 0.6679, 0.3084], ["Sc", 0.8163, 0.6587, 0.6677], ["O", 0.0555, 0.1247, 0.6875], ["O", 0.4779, 0.5619, 0.8729], ["O", 0.0049, 0.3338, 0.3724], ["O", 0.5354, 0.7524, 0.429], ["O", 0.8947, 0.9431, 0.6259], ["O", 0.3916, 0.9733, 0.238], ["O", 0.9238, 0.8235, 0.7204], ["O", 0.0045, 0.813, 0.3769], ["Sc", 0.5964, 0.1363, 0.2686], ["Ti", 0.6077, 0.6283, 0.4348], ["Sc", 0.8952, 0.6544, 0.4397], ["Sc", 0.4555, 0.6131, 0.3163], ["O", 0.4432, 0.9342, 0.7367], ["O", 0.7707, 0.9811, 0.7368], ["O", 0.0998, 0.6638, 0.4347], ["O", 0.756, 0.0975, 0.2733], ["O", 0.2923, 0.3356, 0.4421], ["O", 0.4532, 0.3076, 0.8956], ["Sc", 0.2004, 0.1857, 0.7497], ["O", 0.7783, 0.3256, 0.4278], ["O", 0.6555, 0.4654, 0.8247], ["O", 0.0383, 0.0696, 0.7991], ["Sc", 0.2093, 0.8907, 0.4335], ["O", 0.3927, 0.6703, 0.666], ["O", 0.2088, 0.5198, 0.4533], ["Ti", 0.9889, 0.1892, 0.5266], ["Sc", 0.6458, 0.3807, 0.3934], ["Ti", 0.9508, 0.6814, 0.3151], ["O", 0.6273, 0.1754, 0.5878], ["O", 0.4938, 0.979, 0.327], ["O", 0.1676, 0.7524, 0.5492], ["Sc", 0.3154, 0.2741, 0.6108], ["Sc", 0.144, 0.5508, 0.373], ["Ti", 0.1181, 0.0052, 0.3394], ["O", 0.1666, 0.0609, 0.4179], ["O", 0.4503, 0.2008, 0.6429], ["O", 0.2889, 0.6148, 0.5461], ["O", 0.7879, 0.1307, 0.4977], ["Sc", 0.5584, 0.8536, 0.7127], ["O", 0.3413, 0.9189, 0.6386], ["O", 0.5724, 0.2097, 0.7284], ["O", 0.3698, 0.7058, 0.256], ["O", 0.5632, 0.5377, 0.3695], ["O", 0.438, 0.2806, 0.5352], ["O", 0.7693, 0.7823, 0.8203], ["O", 0.7017, 0.4624, 0.6996], ["O", 0.5283, 0.5206, 0.7451], ["Sc", 0.3979, 0.0611, 0.573], ["O", 0.625, 0.2975, 0.2145], ["O", 0.191, 0.3071, 0.5496], ["O", 0.9384, 0.0122, 0.3551], ["O", 0.7666, 0.4397, 0.6015], ["O", 0.4876, 0.5671, 0.5029], ["Ti", 0.642, 0.4295, 0.2593], ["Ti", 0.6593, 0.2952, 0.6598], ["O", 0.1916, 0.1927, 0.3248], ["O", 0.2515, 0.9427, 0.3417], ["Ti", 0.8453, 0.2139, 0.4255], ["O", 0.1943, 0.0562, 0.6029], ["O", 0.6678, 0.9613, 0.634], ["Sc", 0.8656, 0.1052, 0.669], ["O", 0.0134, 0.1913, 0.4462], ["O", 0.2994, 0.0245, 0.4976], ["Sc", 0.9568, 0.9669, 0.445], ["O", 0.3885, 0.2562, 0.7844], ["O", 0.845, 0.5499, 0.3663], ["O", 0.4923, 0.4783, 0.6101], ["O", 0.6173, 0.3056, 0.3154], ["O", 0.7141, 0.0445, 0.3897], ["O", 0.4022, 0.8858, 0.4425], ["O", 0.4985, 0.49, 0.2558], ["O", 0.5174, 0.737, 0.7802], ["Ti", 0.0708, 0.9678, 0.6584], ["Ti", 0.1559, 0.2872, 0.3803], ["Ti", 0.5095, 0.8836, 0.389], ["O", 0.2648, 0.4608, 0.3486], ["Ti", 0.9949, 0.7523, 0.5532], ["O", 0.217, 0.0224, 0.7159], ["Sc", 0.2553, 0.7055, 0.619], ["H", 0.3575, 0.9501, 0.2007], ["H", 0.3914, 0.7187, 0.2172], ["H", 0.4274, 0.4444, 0.2276], ["H", 0.0039, 0.8858, 0.2377], ["H", 0.4032, 0.256, 0.8626], ["H", 0.411, 0.5908, 0.8822], ["H", 0.4422, 0.3908, 0.8943], ["H", 0.6043, 0.4116, 0.858]]}, "structure_after_r2scan": {"lattice_angstrom": [[10.97, 0.0, 0.0], [-5.485, 9.5, 0.0], [0.0, 0.0, 24.275]], "sites_fractional": [["W", 0.127, 0.6486, 0.0596], ["S", 0.7944, 0.316, 0.9951], ["S", 0.7966, 0.3164, 0.1241], ["W", 0.294, 0.9825, 0.0594], ["S", 0.9607, 0.6494, 0.9951], ["S", 0.9613, 0.6493, 0.1247], ["W", 0.1278, 0.1495, 0.0603], ["S", 0.7946, 0.8166, 0.9954], ["S", 0.7951, 0.8164, 0.1251], ["W", 0.2942, 0.4831, 0.0605], ["S", 0.9613, 0.1487, 0.9954], ["S", 0.9614, 0.1499, 0.1249], ["W", 0.4614, 0.8169, 0.0603], ["S", 0.1285, 0.4827, 0.9951], ["S", 0.127, 0.4826, 0.1248], ["W", 0.4613, 0.3164, 0.0599], ["S", 0.1274, 0.9831, 0.9952], ["S", 0.1279, 0.9825, 0.1247], ["W", 0.6285, 0.6504, 0.0601], ["S", 0.294, 0.3167, 0.996], ["S", 0.295, 0.3165, 0.1251], ["W", 0.7947, 0.983, 0.0604], ["S", 0.4611, 0.6503, 0.9961], ["S", 0.4616, 0.6501, 0.1249], ["W", 0.6281, 0.1496, 0.0601], ["S", 0.2947, 0.8157, 0.9951], ["S", 0.2927, 0.8148, 0.124], ["W", 0.7948, 0.4828, 0.06], ["S", 0.4615, 0.1494, 0.9954], ["S", 0.4598, 0.1486, 0.1236], ["W", 0.961, 0.816, 0.06], ["S", 0.6282, 0.4835, 0.9955], ["S", 0.6285, 0.4842, 0.1243], ["W", 0.9617, 0.316, 0.0596], ["S", 0.6281, 0.9829, 0.9956], ["S", 0.628, 0.9835, 0.1252], ["O", 0.4828, 0.9358, 0.5467], ["Ti", 0.5895, 0.6414, 0.8097], ["O", 0.6315, 0.8175, 0.3245], ["Ti", 0.7773, 0.9938, 0.3252], ["O", 0.4725, 0.2169, 0.4207], ["Ti", 0.1178, 0.5845, 0.5064], ["O", 0.8268, 0.2827, 0.6676], ["O", 0.0368, 0.8763, 0.2755], ["O", 0.9631, 0.0184, 0.5256], ["O", 0.9022, 0.1952, 0.5916], ["Ti", 0.348, 0.1948, 0.4684], ["O", 0.8179, 0.589, 0.2622], ["O", 0.7824, 0.6858, 0.5773], ["O", 0.0294, 0.8404, 0.4864], ["O", 0.9336, 0.5863, 0.5201], ["O", 0.3079, 0.3617, 0.6868], ["Ti", 0.3961, 0.0402, 0.7026], ["Ti", 0.9142, 0.3874, 0.5984], ["Ti", 0.4582, 0.5416, 0.6767], ["O", 0.0189, 0.7761, 0.6318], ["O", 0.004, 0.3982, 0.525], ["O", 0.683, 0.5096, 0.4659], ["O", 0.0669, 0.5309, 0.6252], ["Sc", 0.6289, 0.478, 0.5494], ["O", 0.6576, 0.7124, 0.6674], ["O", 0.6574, 0.8533, 0.5387], ["Sc", 0.4647, 0.7716, 0.5038], ["Ti", 0.5724, 0.3678, 0.7611], ["Ti", 0.3215, 0.8394, 0.3005], ["Ti", 0.8856, 0.9198, 0.7729], ["Ti", 0.3012, 0.4543, 0.5027], ["Ti", 0.7276, 0.8186, 0.6019], ["O", 0.3534, 0.7304, 0.3551], ["O", 0.7912, 0.7695, 0.4367], ["Ti", 0.6719, 0.0444, 0.5625], ["O", 0.1166, 0.6698, 0.3103], ["Sc", 0.8193, 0.6599, 0.6678], ["O", 0.0634, 0.1274, 0.6861], ["O", 0.4804, 0.5578, 0.8725], ["O", 0.0104, 0.3393, 0.376], ["O", 0.5415, 0.7547, 0.4294], ["O", 0.8978, 0.9411, 0.6266], ["O", 0.3986, 0.9783, 0.239], ["O", 0.9273, 0.825, 0.7202], ["O", 0.009, 0.8136, 0.3784], ["Sc", 0.6006, 0.1408, 0.2691], ["Ti", 0.6127, 0.63, 0.4358], ["Sc", 0.9001, 0.654, 0.4414], ["Sc", 0.46, 0.6168, 0.3169], ["O", 0.4484, 0.9359, 0.739], ["O", 0.7762, 0.9814, 0.7364], ["O", 0.1049, 0.6641, 0.4364], ["O", 0.7605, 0.1023, 0.2738], ["O", 0.2957, 0.3371, 0.4436], ["O", 0.4537, 0.302, 0.8947], ["Sc", 0.2039, 0.1855, 0.7497], ["O", 0.777, 0.3238, 0.4297], ["O", 0.6623, 0.4579, 0.8246], ["O", 0.0431, 0.0674, 0.7987], ["Sc", 0.2151, 0.8913, 0.4344], ["O", 0.3978, 0.6721, 0.6666], ["O", 0.2232, 0.5289, 0.4547], ["Ti", 0.9949, 0.1886, 0.5271], ["Sc", 0.6482, 0.3819, 0.3945], ["Ti", 0.9558, 0.6824, 0.3168], ["O", 0.6285, 0.1728, 0.5887], ["O", 0.5, 0.981, 0.3274], ["O", 0.177, 0.7574, 0.5494], ["Sc", 0.318, 0.273, 0.6129], ["Sc", 0.1496, 0.5552, 0.3742], ["Ti", 0.1228, 0.0063, 0.3401], ["O", 0.1709, 0.0595, 0.4194], ["O", 0.4526, 0.2002, 0.6445], ["O", 0.294, 0.6146, 0.5481], ["O", 0.7911, 0.1297, 0.4985], ["Sc", 0.5629, 0.8553, 0.7129], ["O", 0.3458, 0.9195, 0.641], ["O", 0.5831, 0.209, 0.7281], ["O", 0.375, 0.7088, 0.2575], ["O", 0.5671, 0.5398, 0.3705], ["O", 0.4407, 0.282, 0.5365], ["O", 0.7724, 0.7795, 0.8204], ["O", 0.7035, 0.4609, 0.6978], ["O", 0.5363, 0.5214, 0.746], ["Sc", 0.3997, 0.0587, 0.5745], ["O", 0.6264, 0.3003, 0.2151], ["O", 0.1954, 0.306, 0.551], ["O", 0.9416, 0.0092, 0.354], ["O", 0.7681, 0.4361, 0.6001], ["O", 0.4939, 0.568, 0.5042], ["Ti", 0.6442, 0.4323, 0.2601], ["Ti", 0.6625, 0.2921, 0.6589], ["O", 0.1969, 0.1952, 0.3282], ["O", 0.2564, 0.9429, 0.3437], ["Ti", 0.8497, 0.2167, 0.4273], ["O", 0.1987, 0.0543, 0.6031], ["O", 0.6721, 0.9619, 0.6343], ["Sc", 0.8713, 0.1054, 0.6688], ["O", 0.0175, 0.1896, 0.4469], ["O", 0.3048, 0.0252, 0.4988], ["Sc", 0.961, 0.9661, 0.4452], ["O", 0.3953, 0.2517, 0.7816], ["O", 0.8509, 0.55, 0.3682], ["O", 0.4938, 0.4784, 0.6113], ["O", 0.6202, 0.3091, 0.316], ["O", 0.7214, 0.0475, 0.3903], ["O", 0.4076, 0.8869, 0.4433], ["O", 0.5014, 0.4941, 0.2572], ["O", 0.5194, 0.736, 0.7799], ["Ti", 0.0751, 0.9672, 0.6591], ["Ti", 0.1625, 0.2924, 0.3824], ["Ti", 0.5161, 0.8868, 0.3895], ["O", 0.2699, 0.4651, 0.3498], ["Ti", 0.0048, 0.755, 0.5542], ["O", 0.2184, 0.0203, 0.7163], ["Sc", 0.2612, 0.7077, 0.62], ["H", 0.3499, 0.974, 0.2053], ["H", 0.3981, 0.7251, 0.2189], ["H", 0.4336, 0.4549, 0.2276], ["H", 0.9902, 0.8849, 0.2434], ["H", 0.4044, 0.2471, 0.8623], ["H", 0.4204, 0.5922, 0.8856], ["H", 0.4418, 0.3845, 0.8922], ["H", 0.6094, 0.4055, 0.8579]]}, "definitions": "The barrier for holes is the channel's valence edge less the insulator's, and that for electrons is the insulator's conduction edge less the channel's. By our own rule, the glass's valence edge passes over one filled level for every 20 anions, which in oxides usually puts it 0.2 to 0.7 eV under the highest, and with nitrogen can put it further. Its conduction edge passes over up to as many empty levels that are spread over fewer than ten atoms.", "run_times": ["r²SCAN and HSE06 on the channel in our DFT code, 2 runs (3 to 12 atoms): 22 to 28 s each on 16 vCPUs (AMD EPYC, Intel Xeon).", "melt, quench and vibrations of the glass with PET-MAD, 6 runs (112 atoms): 1,436 to 2,249 s each on 4 vCPUs (AMD EPYC, Intel Xeon).", "r²SCAN relaxation of the glass in our DFT code, 6 runs (112 atoms): 162 to 376 s each on 16 vCPUs (AMD EPYC, Intel Xeon).", "levels of the glass in our DFT code, once with HSE06 and twice with dielectric-dependent PBE0, 6 runs (112 atoms): 349 to 673 s each on 16 vCPUs (AMD EPYC, Intel Xeon).", "melt and quench of the film with PET-MAD, 16 runs (124 atoms): 1,989 to 2,573 s each on 4 vCPUs (AMD EPYC).", "relaxation of the sheet on the film with PET-MAD and D3, 16 runs (160 atoms): 402 to 742 s each on 4 vCPUs (AMD EPYC).", "r²SCAN+rVV10 relaxation of the stack in our DFT code, 16 runs (160 atoms): 51 to 169 s each on 16 vCPUs (AMD EPYC, Intel Xeon)."]}